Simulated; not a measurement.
{"formula": "BiSn3Se6", "space_group": "P2_1/m", "property": "surface energy and work function", "of": {"face": "(1 0 -1)", "termination": "Sn, with Se at 1.12 Å and Se at 2.25 Å beneath it as cut"}, "method": {"name": "r²SCAN+rVV10 on a slab", "program": "dft"}, "notes": ["The cut isn't flat, but goes round some atoms.", "The cut breaks only long contacts, 3.2 Sn–Se (3.31 Å) per nm², for the two new faces together.", "The slab is bare and stoichiometric. A learned potential (PET-OMat) chose its cut and starting positions, from which r²SCAN+rVV10 relaxed it.", "The values leave out spin–orbit coupling."], "caution": "Some of these results are doubtful; see the notes after them.", "values": {"surface_energy_J_per_m2": null, "work_function_eV": null}, "structure": {"cell": {"a": 10.384, "b": 3.969, "c": 13.64, "beta": 100.86}, "sites": [["Bi", "2e", 0.1706, 0.25, 0.4569], ["Sn", "2e", 0.3543, 0.25, 0.9277], ["Sn", "2e", 0.5832, 0.25, 0.6834], ["Sn", "2e", 0.9368, 0.25, 0.2083], ["Se", "2e", 0.0423, 0.25, 0.6337], ["Se", "2e", 0.0961, 0.25, 0.9338], ["Se", "2e", 0.2319, 0.25, 0.2569], ["Se", "2e", 0.6145, 0.25, 0.9292], ["Se", "2e", 0.6379, 0.25, 0.4868], ["Se", "2e", 0.6747, 0.25, 0.2128]], "relaxed_in": "r²SCAN+rVV10", "starting_structure": "a calculated one from the Alexandria database", "slab": {"atoms": 40, "thickness_A": 17.9, "surface_cell": {"a": 3.97, "b": 15.51, "gamma": 90.0}}}, "ground_state": {"method": "r²SCAN+rVV10", "program": "dft", "energy_above_hull_meV_per_atom": 42, "magnetic_order": "none"}, "notes_on_the_results": {"notes": ["More than 3.5 Å below the face, neighbouring atoms move 0.6 Å against each other as the slab relaxes, so it may no longer be a piece of this crystal. So its figures are unreliable, and none is given as a value."], "on_the_method": {"known_error": "None applies, since it gives no value."}}, "run_times": {"this_property": ["The learned potential PET-OMat, first guess at the structure, which DFT may not use (20 atoms): 15 s on 4 vCPUs (AMD EPYC).", "The learned potential PET-OMat, screening and relaxations of candidate slabs, 4 runs: from 66 s (at most 112 atoms, 1 face) to 5.1 min (at most 112 atoms, 13 faces) on 16 vCPUs (AMD EPYC), summing to 12 min.", "r²SCAN+rVV10 relaxation in a fixed cell, 5 runs (cell with vacuum): from 84 s (20 atoms, 40 k-points, 8 steps) to 3.7 min (40 atoms, 30 k-points, 11 steps) on 16 vCPUs, summing to 9.6 min.", "r²SCAN+rVV10 single point, 8 runs: from 34 s (20 atoms, 448 k-points) to 4.0 min (40 atoms, 56 k-points, cell with vacuum) on 16 vCPUs, summing to 12 min.", "Together these used 8.9 vCPU-hours.", "These runs were for 5 cuts of its faces together."]}}